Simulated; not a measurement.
{"series": "Loss of Me from MMe3(NEtMe) as a radical, in the gas", "what_changes": "the central atom, M", "about": "These values are gathered from the members' own records, and the series may have further members that aren't given here. A pair of members is compared in the methods that have both. The methods disagree on it if two put it in opposite orders, each by more than any stated margin, and it's otherwise too close to tell if one is within that margin. Signs are counted likewise. A percentage is null where the mean size is within the margin. Agreement between methods doesn't show that they're right.", "quantities": [{"quantity": "the reaction's enthalpy at 298 K, in kJ/mol", "methods_and_checks": ["Single points, in Gaussian bases, on PBE0-D3(BJ) structures, with shared vibrational and spin–orbit terms. CCSD(T) is in a triple-zeta basis, with MP2's correction to quadruple zeta. A member may never have been made. The check that follows covers only the members that are marked as within it. On 36 measured main-group bond enthalpies (nearly all to H, halogens or alkyls, and none of them to Ga or In), ωB97M-V is off by a mean of 10 kJ/mol (3.1%), and passes the marks that were set beforehand."], "members": [{"member": "SiMe3(NEtMe)", "note": "It's within the check.", "ωB97M-V": 387.2, "PBE0-D3(BJ)": 363.9, "r²SCAN-D4": 346.6, "ωB97M(2)": 384.3, "CCSD(T)": 375.8}, {"member": "GeMe3(NEtMe)", "note": "It's within the check.", "ωB97M-V": 322.4, "PBE0-D3(BJ)": 311.0, "r²SCAN-D4": 290.3, "ωB97M(2)": 328.2, "CCSD(T)": 324.7}, {"member": "SnMe3(NEtMe)", "note": "It's within the check.", "ωB97M-V": 280.2, "PBE0-D3(BJ)": 265.6, "r²SCAN-D4": 242.2, "ωB97M(2)": 283.2, "CCSD(T)": 278.8}], "agreement": {"margin": 4.0, "all methods": {"on_each_member's_sign": {"agree": 3, "disagree": 0}, "on_each_pair's_order": {"agree": 3, "disagree": 0}}, "PBE0-D3(BJ) against ωB97M-V": {"on_each_member's_sign": {"agree": 3, "disagree": 0}, "on_each_pair's_order": {"agree": 3, "disagree": 0}, "mean_difference": -16.4, "mean_absolute_difference_as_percent_of_the_mean_size": 5.0, "mean_absolute_difference_in_changes_between_members_as_percent_of_their_mean_size": 11.1}, "r²SCAN-D4 against ωB97M-V": {"on_each_member's_sign": {"agree": 3, "disagree": 0}, "on_each_pair's_order": {"agree": 3, "disagree": 0}, "mean_difference": -36.9, "mean_absolute_difference_as_percent_of_the_mean_size": 11.2, "mean_absolute_difference_in_changes_between_members_as_percent_of_their_mean_size": 7.9}, "ωB97M(2) against ωB97M-V": {"on_each_member's_sign": {"agree": 3, "disagree": 0}, "on_each_pair's_order": {"agree": 3, "disagree": 0}, "mean_difference": 1.97, "mean_absolute_difference_as_percent_of_the_mean_size": 1.2, "mean_absolute_difference_in_changes_between_members_as_percent_of_their_mean_size": 8.1}, "CCSD(T) against ωB97M-V": {"on_each_member's_sign": {"agree": 3, "disagree": 0}, "on_each_pair's_order": {"agree": 3, "disagree": 0}, "mean_difference": -3.5, "mean_absolute_difference_as_percent_of_the_mean_size": 1.5, "mean_absolute_difference_in_changes_between_members_as_percent_of_their_mean_size": 12.8}}}, {"quantity": "the length of the bond that breaks, in Å", "methods_and_checks": ["Relaxed in PBE0-D3(BJ), in the DFT code. On 33 measured gas-phase bond lengths, PBE0-D3(BJ) is off by a mean of 0.009 Å (0.5%), and passes the marks that were set beforehand."], "members": [{"member": "SiMe3(NEtMe)", "PBE0-D3(BJ)": 1.878}, {"member": "GeMe3(NEtMe)", "PBE0-D3(BJ)": 1.957}, {"member": "SnMe3(NEtMe)", "PBE0-D3(BJ)": 2.152}]}]}